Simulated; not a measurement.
{"material": "amorphous SiO₂/largely crystalline HfO₂ with an oxide layer of 50% Ta and 50% Y, at 3.6×10¹⁴ cations/cm²", "family": "thinner and thicker dipole layers between amorphous silica and largely crystalline hafnia", "design": {"dopant": "Y", "codopant": "Ta", "share": 50, "cations": 4}, "added_cations_1e14_per_cm2": {"Ta": 1.81, "Y": 1.81}, "method": "Learned potentials made this structure. NEP89 quenched the two films, and PET-MAD relaxed them, and then, with every mass set to 25 u, melted the middle of the stack at 5000 K, held it at 3200 K for 4.5 ps, cooled it to 1400 K in 9 ps and then to 100 K, and relaxed it. r²SCAN at 500 eV (PAW, Γ point, dipole correction) then relaxed it for up to 12 steps, towards 0.12 eV/Å. Atoms tagged 0 stayed where the potentials put them, and those tagged 2 moved as one body. The undoped stacks' and crystalline oxides' values were calculated beforehand in the DFT code, with the same PAW files. A threshold shift is the vacuum step of a blank, which is the same stack with a layer of HfO₂, less this stack's. The blank's layer has as many cations as this one. What HSE06 adds to the blank is taken from a blank with eight. No cell was tested for whether bonds still join the silica to the hafnia.", "check_against_measurements": "At this dose the method failed its check. With La, Al and Y, mean shifts from the blank were 0.165 V off, where predicting no shift gives 0.166, though the three came out in the measured order. From the stack with no layer, which wasn't the check's zero, they were 0.05 V off. The measured values were interpolated or scaled from other doses, and the other elements and quantities are unchecked at this one. Measured with Ta alone, in other stacks: about +0.1 V from a cap of unknown dose (Sato et al., VLSI Symposium 2008). Measured with Y alone, in other stacks: −0.14 V for 0.1 nm of its oxide, and −0.22 V for 0.7 nm (Zheng et al., IEEE Transactions on Electron Devices, 2022).", "limits": "There is no silicon channel, gate metal or fixed charge, and the layer was put at the interface by hand. The potentials have no explicit long-range electrostatics. PET-MAD's energies favour large dipoles more than r²SCAN's do, so it probably exaggerates differences between layers. The slab's free faces can set its gap. The melt's height is fixed by an assumed volume for each oxide, which the added thickness mostly repeats.", "note": "This is one small glass. Its step scatters from glass to glass by 0.6 to 1.2 V, depending on the layer, so only the mean of many is a prediction. A state's shares are as the DFT code divides it among the atoms, and another division would give other shares.", "zero_of_the_shifts": "The blank only adds HfO₂ to HfO₂, which should shift nothing, yet its vacuum step lies 0.21 ± 0.05 V from that of the stack with no layer, for an unknown cause. So the zero of these shifts is unsure by about that much, and those from the blank were mostly more negative than the measured ones. This layer's mean shift is negative from the blank and positive from the stack with no layer, so the calculation doesn't show which way it moves a threshold.", "threshold_shift_of_all_cells_V": {"mean": -0.13, "standard_error": 0.082, "cells": 127, "mean_from_the_stack_with_no_layer": 0.084}, "r2SCAN": {"vacuum_step_hafnia_less_silica_eV": -3.669, "slab_gap_eV": 0.352, "highest_filled_state_shares": {"O": 0.93, "Si": 0.06, "Hf": 0.0, "Y": 0.0, "Ta": 0.0}, "lowest_empty_state_shares": {"O": 0.4, "Si": 0.0, "Hf": 0.6, "Y": 0.0, "Ta": 0.01}, "threshold_shift_V": 3.006, "largest_force_left_eV_per_angstrom": 0.079, "dopants": {"Ta": {"effective_coordination_number": 4.7, "oxygen_bond_angstrom": 1.912, "share_of_its_oxygens_on_Si": 0.2, "share_of_its_oxygens_on_Hf": 0.6}, "Y": {"effective_coordination_number": 4.52, "oxygen_bond_angstrom": 2.231, "share_of_its_oxygens_on_Si": 0.38, "share_of_its_oxygens_on_Hf": 0.38}}, "Si_O_Si_bridges": 43, "oxygens_on_one_Si": 10, "O_O_bonds": 0}, "structure_from_the_learned_potentials": {"cell_angstrom": [10.5, 10.5, 28.0], "elements": "O O O O O O O O O Si O O Si Si O Si Si Si O O O O O O O Si O O O O O Si O O O O O O O O O O Si Si Si O Si O O O Si O O O Si Si O O Si Si Si O Si O Si Si O O Si O Si Si O Hf O O Hf Hf Hf O O Hf Hf O O O O Hf O O O O Hf Hf Hf Hf Hf O O O O Hf Hf O O O Hf O Hf O O O Hf Hf O O Hf O O Hf O Hf O O O Hf Hf O O O O O O Hf O O O O O O O O O O O Y O O O O O Ta Y O Ta O", "tags": "011011101101010001010010001001110010000111001101111111010001000001001111211122121221111211221111112221122222122211212222221212211111221222121111111111111111", "positions_angstrom": [[2.528, 2.356, 7.761], [2.619, 8.558, 10.63], [9.036, 10.283, 10.839], [9.384, 2.866, 5.488], [5.474, 1.805, 10.749], [2.116, 2.862, 12.477], [10.176, 1.841, 12.28], [5.701, 1.542, 8.146], [7.73, 2.588, 9.624], [1.505, 7.69, 9.889], [9.777, 0.232, 5.757], [1.274, 6.247, 10.615], [1.121, 2.605, 8.535], [9.787, 0.215, 12.202], [4.651, 5.591, 5.218], [5.046, 5.304, 8.372], [5.757, 1.38, 6.533], [9.133, 9.107, 9.686], [10.267, 6.33, 7.573], [0.08, 4.239, 11.689], [6.161, 8.542, 7.875], [0.676, 4.146, 8.378], [3.813, 8.102, 12.895], [8.3, 8.687, 6.206], [2.06, 7.514, 8.358], [2.782, 2.344, 6.142], [3.888, 10.486, 11.838], [6.246, 7.569, 5.432], [6.214, 5.723, 7.34], [0.504, 9.81, 12.576], [0.01, 8.302, 9.985], [10.304, 5.692, 11.046], [2.756, 3.814, 5.454], [6.211, 10.37, 6.058], [7.387, 3.574, 13.367], [10.495, 1.789, 7.693], [9.468, 9.701, 8.212], [2.093, 6.323, 6.049], [4.251, 1.66, 5.92], [5.305, 8.769, 10.556], [1.158, 2.244, 10.11], [7.762, 8.191, 9.79], [6.706, 8.83, 6.378], [8.045, 3.649, 6.074], [3.96, 8.886, 11.473], [4.813, 1.913, 13.314], [3.29, 5.213, 6.036], [8.102, 8.548, 13.124], [2.397, 0.732, 14.486], [5.254, 6.583, 9.4], [5.196, 0.935, 12.039], [5.408, 3.961, 9.21], [8.7, 0.5, 13.522], [9.576, 6.652, 12.09], [1.117, 7.121, 7.087], [6.475, 4.874, 13.807], [1.428, 1.684, 5.493], [7.371, 4.934, 5.246], [9.78, 4.975, 8.339], [0.783, 2.819, 11.56], [6.162, 5.963, 5.735], [6.855, 2.518, 6.098], [9.676, 9.382, 6.641], [8.59, 4.231, 7.514], [10.389, 1.69, 6.061], [6.147, 7.98, 9.396], [3.717, 4.89, 7.567], [0.492, 8.458, 6.396], [7.43, 9.896, 13.664], [9.307, 5.432, 9.802], [6.171, 2.507, 9.412], [8.521, 6.989, 13.262], [3.507, 9.033, 22.782], [3.498, 4.21, 17.177], [3.269, 2.628, 18.445], [7.14, 6.168, 13.064], [1.758, 2.633, 22.352], [1.759, 7.882, 22.349], [0.239, 5.592, 15.397], [7.01, 6.592, 22.718], [5.107, 0.422, 17.089], [3.507, 5.218, 21.251], [5.258, 7.881, 22.35], [3.008, 3.442, 15.414], [6.724, 5.082, 15.403], [6.379, 10.489, 12.613], [6.952, 5.799, 18.743], [0.012, 10.468, 21.251], [1.672, 5.324, 17.022], [0.253, 7.743, 18.199], [0.006, 3.783, 22.775], [5.257, 9.348, 20.962], [1.709, 1.36, 18.707], [5.325, 1.76, 18.623], [5.064, 6.713, 18.528], [10.304, 9.461, 17.257], [7.328, 4.179, 17.011], [8.2, 2.718, 15.984], [0.009, 6.594, 22.718], [3.51, 1.343, 22.724], [1.759, 4.097, 20.96], [7.013, 9.796, 17.164], [8.927, 1.635, 18.661], [8.761, 9.352, 20.958], [1.761, 1.37, 20.77], [8.762, 6.623, 20.764], [8.758, 2.631, 22.345], [0.009, 9.035, 22.776], [8.877, 2.651, 14.157], [7.006, 3.782, 22.771], [5.255, 1.369, 20.764], [7.01, 1.342, 22.715], [8.941, 6.611, 18.549], [1.698, 6.462, 18.674], [5.258, 6.62, 20.766], [8.81, 0.371, 17.097], [5.257, 2.632, 22.345], [8.758, 4.1, 20.957], [8.764, 1.372, 20.762], [0.008, 5.217, 21.25], [1.761, 6.619, 20.767], [7.009, 10.465, 21.249], [10.473, 0.108, 19.163], [3.508, 3.784, 22.778], [1.853, 10.328, 17.333], [7.008, 5.217, 21.25], [3.508, 10.466, 21.255], [0.016, 5.458, 19.241], [0.156, 2.529, 18.291], [8.376, 8.364, 17.659], [3.515, 5.367, 19.099], [3.615, 0.206, 19.156], [1.761, 9.346, 20.958], [8.76, 7.884, 22.346], [6.941, 0.293, 19.031], [3.508, 6.592, 22.722], [0.009, 1.342, 22.722], [5.256, 4.098, 20.955], [5.53, 8.495, 17.774], [7.009, 9.033, 22.775], [0.191, 9.038, 15.481], [7.308, 2.816, 18.679], [10.368, 3.869, 14.549], [5.369, 3.407, 17.323], [4.887, 4.927, 13.595], [1.779, 9.056, 14.085], [9.273, 6.659, 14.64], [3.483, 8.708, 15.757], [9.077, 5.361, 17.033], [6.935, 9.788, 15.176], [4.485, 5.972, 16.766], [3.681, 9.497, 17.413], [3.912, 6.611, 14.52], [1.745, 6.57, 14.498], [3.103, 2.282, 13.951], [3.206, 7.942, 18.504]]}, "structure_after_r2SCAN": {"cell_angstrom": [10.5, 10.5, 28.0], "elements": "O O O O O O O O O Si O O Si Si O Si Si Si O O O O O O O Si O O O O O Si O O O O O O O O O O Si Si Si O Si O O O Si O O O Si Si O O Si Si Si O Si O Si Si O O Si O Si Si O Hf O O Hf Hf Hf O O Hf Hf O O O O Hf O O O O Hf Hf Hf Hf Hf O O O O Hf Hf O O O Hf O Hf O O O Hf Hf O O Hf O O Hf O Hf O O O Hf Hf O O O O O O Hf O O O O O O O O O O O Y O O O O O Ta Y O Ta O", "tags": "011011101101010001010010001001110010000111001101111111010001000001001111211122121221111211221111112221122222122211212222221212211111221222121111111111111111", "positions_angstrom": [[2.528, 2.356, 7.761], [2.608, 8.589, 10.628], [9.059, 10.243, 10.823], [9.384, 2.866, 5.488], [5.428, 1.773, 10.716], [2.186, 2.724, 12.438], [10.217, 1.805, 12.249], [5.701, 1.542, 8.146], [7.749, 2.56, 9.706], [1.514, 7.689, 9.879], [9.777, 0.232, 5.757], [1.337, 6.247, 10.62], [1.121, 2.605, 8.535], [9.837, 0.177, 12.151], [4.651, 5.591, 5.218], [5.046, 5.304, 8.372], [5.757, 1.38, 6.533], [9.136, 9.074, 9.662], [10.267, 6.33, 7.573], [0.203, 4.203, 11.67], [6.161, 8.542, 7.875], [0.676, 4.146, 8.378], [3.84, 8.011, 12.828], [8.3, 8.687, 6.206], [2.06, 7.514, 8.358], [2.782, 2.344, 6.142], [3.925, 10.432, 11.894], [6.246, 7.569, 5.432], [6.214, 5.723, 7.34], [0.575, 9.805, 12.53], [0.007, 8.264, 9.985], [10.381, 5.649, 11.032], [2.756, 3.814, 5.454], [6.211, 10.37, 6.058], [7.477, 3.527, 13.224], [10.495, 1.789, 7.693], [9.468, 9.701, 8.212], [2.093, 6.323, 6.049], [4.251, 1.66, 5.92], [5.321, 8.77, 10.53], [1.194, 2.18, 10.089], [7.773, 8.155, 9.783], [6.706, 8.83, 6.378], [8.045, 3.649, 6.074], [3.981, 8.857, 11.432], [4.938, 1.81, 13.325], [3.29, 5.213, 6.036], [8.204, 8.485, 13.078], [2.482, 0.626, 14.5], [5.25, 6.585, 9.406], [5.265, 0.877, 11.987], [5.431, 3.964, 9.198], [8.757, 0.433, 13.477], [9.682, 6.566, 12.138], [1.117, 7.121, 7.087], [6.535, 4.788, 13.683], [1.428, 1.684, 5.493], [7.371, 4.934, 5.246], [9.78, 4.975, 8.339], [0.849, 2.764, 11.53], [6.162, 5.963, 5.735], [6.855, 2.518, 6.098], [9.676, 9.382, 6.641], [8.59, 4.231, 7.514], [10.389, 1.69, 6.061], [6.161, 7.961, 9.377], [3.717, 4.89, 7.567], [0.492, 8.458, 6.396], [7.494, 9.823, 13.584], [9.349, 5.425, 9.822], [6.233, 2.506, 9.408], [8.588, 6.924, 13.255], [3.569, 8.865, 22.685], [3.56, 4.047, 17.079], [3.317, 2.447, 18.332], [7.19, 6.139, 13.046], [1.82, 2.464, 22.255], [1.82, 7.714, 22.252], [0.291, 5.492, 15.324], [7.072, 6.424, 22.621], [5.166, 0.251, 17.004], [3.569, 5.05, 21.154], [5.32, 7.713, 22.253], [3.107, 3.374, 15.292], [6.745, 4.915, 15.301], [6.449, 10.401, 12.529], [7.01, 5.622, 18.687], [0.073, 10.3, 21.154], [1.737, 5.153, 16.936], [0.317, 7.52, 17.988], [0.068, 3.615, 22.678], [5.319, 9.18, 20.865], [1.768, 1.18, 18.606], [5.383, 1.588, 18.518], [5.127, 6.537, 18.42], [10.369, 9.282, 17.13], [7.38, 3.99, 16.872], [8.246, 2.558, 15.849], [0.071, 6.426, 22.621], [3.571, 1.175, 22.627], [1.82, 3.929, 20.863], [7.082, 9.614, 17.064], [8.983, 1.444, 18.552], [8.822, 9.184, 20.861], [1.822, 1.202, 20.673], [8.823, 6.455, 20.667], [8.82, 2.462, 22.248], [0.071, 8.867, 22.679], [8.941, 2.582, 14.008], [7.067, 3.613, 22.674], [5.317, 1.201, 20.667], [7.071, 1.174, 22.618], [8.989, 6.429, 18.438], [1.755, 6.289, 18.57], [5.32, 6.452, 20.669], [8.868, 0.194, 16.992], [5.318, 2.463, 22.248], [8.819, 3.932, 20.86], [8.826, 1.204, 20.665], [0.069, 5.049, 21.153], [1.822, 6.451, 20.669], [7.07, 10.297, 21.152], [10.532, -0.08, 19.071], [3.57, 3.616, 22.68], [1.918, 10.144, 17.262], [7.069, 5.049, 21.152], [3.57, 10.298, 21.158], [0.076, 5.301, 19.154], [0.214, 2.338, 18.205], [8.439, 8.187, 17.556], [3.576, 5.191, 19.012], [3.676, 0.032, 19.075], [1.823, 9.178, 20.861], [8.821, 7.716, 22.249], [7.009, 0.11, 18.941], [3.57, 6.424, 22.624], [0.07, 1.174, 22.624], [5.318, 3.93, 20.858], [5.595, 8.325, 17.691], [7.07, 8.865, 22.678], [0.286, 8.916, 15.364], [7.373, 2.628, 18.569], [10.422, 3.786, 14.475], [5.424, 3.228, 17.24], [4.954, 4.818, 13.436], [1.885, 8.992, 13.958], [9.285, 6.576, 14.663], [3.557, 8.547, 15.677], [9.117, 5.168, 16.956], [6.978, 9.666, 15.09], [4.553, 5.806, 16.676], [3.755, 9.314, 17.325], [3.94, 6.455, 14.37], [1.78, 6.458, 14.434], [3.201, 2.146, 13.885], [3.274, 7.761, 18.42]]}, "run_times": ["melt and quench of 2 cells with the learned potential PET-MAD, 64 runs (156 atoms): 2,221 to 5,518 s each on 4 vCPUs (AMD EPYC, Intel Xeon).", "r²SCAN relaxation, 127 runs (156 atoms): 96 to 543 s each on 16 vCPUs (AMD EPYC, Intel Xeon).", "HSE06 single point, 4 runs (156 atoms): 345 to 803 s each on 16 vCPUs (AMD EPYC, Intel Xeon)."]}